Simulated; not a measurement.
{"formula": "GeSb4S7", "space_group": "P2_1/m", "property": "point defect", "of": {"defect": "Te on Sb's site", "site": ["Sb", "2e", 0.4245, 0.25, 0.8759]}, "method": {"name": "DD-RSH-CAM supercell at one k-point, with the atoms held where r²SCAN+rVV10 left them after a search in PBEsol, and corrected for its size", "program": "VASP 6.6.1, with our DFT code for the band gap and the permittivities, and pydefect 0.10.1 for the correction", "known_error": "Seventeen donors' levels were 0.19 eV from measured ones on average, but the six deeper than 0.1 eV were 0.4 off and the worst 1.7."}, "notes": ["Charges from +1 to −1 were calculated, in a supercell of 72 atoms whose images lie 11.3 Å apart. There, at one mean-value k-point, away from Γ, VASP relaxed 13 defect structures with PBEsol, and then, with r²SCAN+rVV10, the best at each charge that the defect held. A relaxation stops, often at its first step in the second functional, once it is predicted to gain under 4 meV more in the first or 8 meV in the second, and that gain is counted. One that runs out of steps may have up to 50 meV left. The size correction (after Kumagai and Oba) uses a static permittivity of 11 to 90 by axis. Of three sites it is on the one that is lowest at a charge of +1, by 0.02 and 0.17 eV in PBEsol. Its other charges were started only there, and on another site its levels may differ. Of the four sites that Sb has, only three were calculated.", "Only the nearest neighbours are listed, so longer bonds may be left out.", "The remaining notes are on the crystal's structure and ground state.", "The gap in r²SCAN+rVV10 is typically 20 to 30% too narrow, by our tests."], "caution": "The crystal's structure or ground state is in some doubt; see the notes after the results.", "values": {"host_band_gap_eV": 1.6, "stable_charges": [1, -1], "transition_levels": [{"charges": "+1/-1", "above_valence_band_eV": 1.18, "below_conduction_band_eV": 0.43}]}, "structure": {"cell": {"a": 11.343, "b": 3.814, "c": 13.97, "beta": 104.97}, "sites": [["Ge", "2e", 0.1377, 0.25, 0.2924], ["Sb", "2e", 0.4245, 0.25, 0.8759], ["Sb", "2e", 0.555, 0.25, 0.613], ["Sb", "2e", 0.8378, 0.25, 0.0272], ["Sb", "2e", 0.8479, 0.25, 0.4515], ["S", "2e", 0.0099, 0.25, 0.6088], ["S", "2e", 0.026, 0.25, 0.8923], ["S", "2e", 0.261, 0.25, 0.4617], ["S", "2e", 0.3926, 0.25, 0.0434], ["S", "2e", 0.5409, 0.25, 0.3172], ["S", "2e", 0.7386, 0.25, 0.7524], ["S", "2e", 0.7467, 0.25, 0.1744]], "relaxed_in": "r²SCAN+rVV10", "starting_structure": "a guess, made by putting other elements into another crystal's structure, and relaxing or resizing it with learned potentials"}, "ground_state": {"method": "r²SCAN+rVV10", "program": "our DFT code", "energy_above_hull_meV_per_atom": 25, "magnetic_order": "none"}, "notes_on_the_results": {"notes": ["VASP then ran DD-RSH-CAM on three of the defect's structures and on the perfect cell, with the atoms held. Those are the states that were stable in r²SCAN or might become so, and the hybrid hasn't tested any other charge. The valence-band top is the perfect cell's highest level, moved by r²SCAN's step from its k-point to the true top, and the gap of 1.6 eV is DD-RSH-CAM's by our DFT code. These values leave out spin–orbit coupling, which narrows the ground state's gap by 0.03 eV. DD-RSH-CAM's share of exact exchange falls from 100% at short range to 9% at long range, which is the inverse of the crystal's electronic permittivity, and is half way between at 0.4 Å.", "As the Fermi level rises through the gap, the defect's charge goes from +1 to −1. (+1/−1) lies 1.18 eV above the valence-band top and 0.43 eV below the conduction-band bottom. It takes more than one electron at once (negative U), and there the charge 0 lies 0.32 eV higher.", "Counting from the valence-band top, the study from r²SCAN+rVV10's energies, in HSE06's gap of 1.6 eV, has (+1/−1) at 1.21 eV. That puts (+1/−1) 0.41 eV below HSE06's conduction-band bottom.", "At a charge of +1, it has 5 S at 2.38 to 2.81 Å, where Sb had 5 S at 2.46 to 2.83 Å. At a charge of −1, it has 3 S at 2.41 to 2.84 Å, where Sb had 5 S at 2.46 to 2.83 Å (of which 2 S are now 3.20 to 3.30 Å away), and lies 0.6 Å off the site, and one S atom has moved 0.8 Å away from the defect's site.", "The remaining notes are on the crystal's structure and ground state.", "Learned potentials relaxed some other structures of this formula and put them higher, and DFT didn't calculate them, so one may still be lower."]}, "run_times": {"this_property": ["Our DFT code, r²SCAN DFPT permittivity and Born charges with their ground state (24 atoms, 42 k-points, further k-points of its own for the field's response): 2.0 min on 16 vCPUs (AMD EPYC).", "Our DFT code, RPA@r²SCAN dielectric matrix at one q-point with its ground state (24 atoms, 2 k-points, 2,436 empty bands, 100 eV screening cutoff): 2.2 min on 16 vCPUs (AMD EPYC).", "Our DFT code, DD-RSH-CAM single point (24 atoms, 30 k-points): 5.3 min on 32 vCPUs (AMD EPYC).", "Our DFT code, DD-RSH-CAM's screened stand-in single point with band energies (24 atoms, 30 k-points, bands at 4 k-points): 5.4 min on 32 vCPUs (AMD EPYC).", "Our DFT code, r²SCAN single point (24 atoms, 18 k-points): 16 s on 4 vCPUs (AMD EPYC).", "Our DFT code, r²SCAN single point (24 atoms, 72 k-points): 10 s on 16 vCPUs (AMD EPYC).", "Our DFT code, r²SCAN single point with band energies, 3 runs (24 atoms): from 12 s (42 k-points, bands at 4 k-points) to 15 s (18 k-points, bands at 26 k-points) on 16 vCPUs (AMD EPYC), summing to 42 s.", "Our DFT code, HSE06 single point with band energies (24 atoms, 30 k-points, bands at 4 k-points): 5.1 min on 32 vCPUs (AMD EPYC).", "Our DFT code, r²SCAN DFPT Γ-point phonons, permittivity and Born charges with their ground state (24 atoms, 42 k-points, further k-points of its own for the field's response): 3.6 min on 16 vCPUs (AMD EPYC).", "Our DFT code, r²SCAN DFPT Γ-point phonons with their ground state (24 atoms, 160 k-points): 11 min on 16 vCPUs (AMD EPYC).", "pydefect, finite-size charge corrections, 14 runs: 2 to 4 s each on 4 vCPUs (Intel Xeon), summing to 36 s.", "Its runs, timed or not, include those on the perfect crystal, and the semilocal search for the defect's structures."]}}